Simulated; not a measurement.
{"formula": "SrH2", "space_group": "Pnma", "property": "the cohesive energy", "method": {"name": "diffusion Monte Carlo on cohesion, starting from the crystal as relaxed in r²SCAN", "program": "QMCPACK 4.4.0; Quantum ESPRESSO 7.5", "as_run": ["QMCPACK calculated the energy by diffusion Monte Carlo, with the nodes of LDA's orbitals, for the structure that r²SCAN relaxed, and moved no atom."], "by_quantity": ["cohesive energy: diffusion Monte Carlo"], "in_general": "Fixed-node diffusion Monte Carlo on LDA's orbitals with ccECP pseudopotentials, extrapolated from two supercells and two time steps, without vibrations or spin–orbit coupling. In our tests this set-up missed twelve simple crystals' measurements without zero-point energy (Goldzak et al., 2022) by 0.05 eV per atom on average and 0.12 at most. r²SCAN's average was 0.06. This set-up missed some compounds of Ti or later groups' metals by up to 0.8. Quantum ESPRESSO gives the crystal's orbitals and size corrections, and QMCPACK its energy. The free atoms are QMCPACK's on PySCF's orbitals, or PySCF's alone for H, Li, Be, Na and Mg. Our own scripts extrapolate the energies.", "caveats": ["The error is that of the walks' statistics and of the extrapolation from two supercells to an endless crystal, with an allowance for the fixed nodes and the pseudopotentials. That allowance, 0.06 eV per atom, mostly cancels between two forms of one formula. But a run scatters by about 0.02, or about its statistical error where that is larger, and such scatter doesn't cancel."]}, "notes": ["QMCPACK calculated the energy by diffusion Monte Carlo, with the nodes of LDA's orbitals, for the structure that r²SCAN relaxed, and moved no atom.", "The error is that of the walks' statistics and of the extrapolation from two supercells to an endless crystal, with an allowance for the fixed nodes and the pseudopotentials. That allowance, 0.06 eV per atom, mostly cancels between two forms of one formula. But a run scatters by about 0.02, or about its statistical error where that is larger, and such scatter doesn't cancel. The statistical error is a chosen aim, which longer walks would lower."], "structure": {"cell": {"a": 6.347, "b": 3.842, "c": 7.301}, "sites": [["Sr", "4c", 0.2393, 0.25, 0.1119], ["H", "4c", 0.3551, 0.25, 0.4281], ["H", "4c", 0.473, 0.25, 0.8224]], "relaxed_in": "r²SCAN", "starting_structure": "a measured one, of the deuterated compound, from the Crystallography Open Database"}, "values": {"cohesive_energy_by_diffusion_Monte_Carlo_in_eV_per_atom": 2.8, "correction_by_diffusion_Monte_Carlo_to_the_cohesive_energy_in_eV_per_atom": -0.02}, "notes_on_the_results": {"notes": ["Cohesive energy by diffusion Monte Carlo: 2.80 ± 0.07 eV per atom, from free atoms with the same pseudopotentials, without zero-point motion.", "r²SCAN itself gives 2.82 eV per atom, so the correction by diffusion Monte Carlo is −0.02 ± 0.07.", "The walks were in supercells of 24 and 72 atoms at a time step of 0.025 Ha⁻¹, and in the smaller at 0.05 too. Their cohesive energies were first corrected in LDA, by −0.052 and +0.000 eV per atom for their k-points, and by −0.239 and −0.080 for their size, after Kwee, Zhang and Krakauer (2008). The extrapolation to an endless crystal then changes the larger's by +0.018, and that to no time step by +0.006. The walks' statistics alone give an error of 0.015."], "on_the_method": {"uncertainty_of_the_calculation": {"cohesive energy": "0.07 eV per atom"}}}, "run_times": {"this_calculation": ["Quantum ESPRESSO, LDA ground states without and with the KZK finite-size correction (12 atoms, 96 k-points, 180 Ry cutoff): 93 s on 16 vCPUs (Intel Xeon)."]}}